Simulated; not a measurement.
{"formula": "Ga2SbAs", "space_group": "P-4m2", "property": "point defect", "of": {"defect": "O on As's site"}, "method": {"name": "r²SCAN+rVV10 supercell at one k-point, searched from several starting structures in PBEsol, corrected for its size, and set against HSE06's band edges", "program": "VASP 6.6.1, with our DFT code for the band edges and the permittivity, and pydefect 0.10.1 for the correction", "known_error": "Twenty donors' levels were 0.15 eV from measured ones on average, but the seven deeper than 0.1 eV were 0.4 off and the worst 1.4; formation energies were 0.5 eV off for Schottky and Frenkel pairs, nearly all in halides, and a like calculation of neutral oxygen vacancies was 0.8 eV off."}, "notes": ["Charges from +1 to −3 were calculated, in a supercell of 48 atoms whose images lie 11.0 Å apart. There, at one mean-value k-point, away from Γ, VASP relaxed 18 defect structures with PBEsol, and then, with r²SCAN+rVV10, the best at each charge that the defect held. A relaxation stops, often at its first step in the second functional, once it is predicted to gain under 4 meV more in the first or 8 meV in the second, and that gain is counted. One that runs out of steps may have up to 50 meV left. The size correction (after Kumagai and Oba) uses a static permittivity of 15.9. Across a direct gap of only 0.32 eV that permittivity may be too large, and so the correction too small.", "O₂ is taken as no richer than at 1000 K and 1 bar, and all else is at 0 K.", "The remaining notes are on the crystal's structure and ground state.", "The ground state's two gaps alone don't show whether spin–orbit coupling has inverted the bands.", "With spin–orbit coupling a gap in r²SCAN+rVV10 is usually too narrow, unless the bands are inverted, so it needn't be nearer the real one than the gap without."], "caution": "Some of these results are doubtful; see the notes after them.", "values": {"host_band_gap_eV": 0.66, "stable_charges": [1, -1], "further_charges_may_be_stable": true, "transition_levels": [{"charges": "+1/-1", "above_valence_band_eV": 0.18, "below_conduction_band_eV": 0.48}], "formation_energy_with_fermi_level_at_valence_band_top_eV": {"+1": 2.52, "0": 2.78, "-1": 2.89, "-2": 4.07}, "formation_energy_with_fermi_level_in_mid_gap_eV": 2.56, "growth_for_these_energies": {"favours_the_defect": "most", "chemical_potentials_from_elements_at_0_K_eV": {"O": -3.59, "As": -0.88}, "in_equilibrium_with": ["the phases into which the crystal would decompose, in its place", "solid GaSb from the Materials Project", "solid GaO from our own calculations"]}, "capture_of_a_carrier": {"charge_before": 1, "captures": "electron", "zero_phonon_line_eV": 0.41, "relaxation_energy_eV": 0.05, "mean_phonon_energy_meV": null, "huang_rhys_factor": null, "classical_barrier_to_nonradiative_capture_eV": null, "emission_peak_if_radiative_eV": 0.36, "emission_width_at_300_K_eV": 0.12}}, "structure": {"cell": {"a": 4.157, "c": 5.88}, "sites": [["Ga", "2g", 0, 0.5, 0.2672], ["Sb", "1a", 0, 0, 0], ["As", "1c", 0.5, 0.5, 0.5]], "relaxed_in": "r²SCAN+rVV10", "starting_structure": "an ordered model of a disordered alloy, made by putting other elements into a structure from the Materials Project or the Crystallography Open Database and relaxing it with the learned potential PET-OMat"}, "ground_state": {"method": "r²SCAN+rVV10", "program": "our DFT code", "energy_above_hull_meV_per_atom": 35, "magnetic_order": "none"}, "notes_on_the_results": {"notes": ["Aligned by the mean electrostatic potential, HSE06's valence-band top lies 0.14 eV below r²SCAN+rVV10's, and its conduction-band bottom 0.24 eV above r²SCAN+rVV10's, whose gap is 0.28 eV with the supercell's settings. These values leave out spin–orbit coupling, which narrows the ground state's gap by 0.18 eV. Unless it is said below, a deep level stays put while those edges move, so its depth changes by that edge's shift.", "The level (+1/−1) takes more than one electron at once, but there the charge 0 lies 0.07 eV higher, so near that a negative U isn't shown.", "At a charge of +1, it has 4 Ga at 2.14 to 2.23 Å, where As had 4 Ga at 2.49 Å. At a charge of −1, it has 3 Ga at 1.94 to 2.08 Å, where As had 4 Ga at 2.49 Å (of which 1 Ga is now 3.11 Å away), and lies 0.8 Å off the site, and one Ga atom has moved 1.0 Å towards the defect's site.", "These energies put the crystal 35 meV per atom above its competing phases of other formulas, so it is taken as level with them, which narrows the chemical potentials' range or fixes them.", "At a charge of +1 the defect can capture an electron from the conduction-band bottom, which frees 0.41 eV. The atoms then move, by 1.4 amu^½ Å in mass-weighted distance, and give 0.05 eV to phonons, so the emission peaks at 0.36 eV. They relax too little within the cell for the phonons' energy to be told from noise, but by a classical estimate the band is 0.12 eV wide at half its height at 300 K. As it came, that energy is 21 meV, for a Huang–Rhys factor of 2.3, which is only for information. The two states' parabolas cross 0.64 eV up, which is the classical barrier to capture without light. Any error in HSE06's gap passes into these energies. This capture is at the level (+1/0), 0.26 eV above the valence-band top and 0.41 eV below the conduction-band bottom. That isn't among the levels above, since the state at a charge of 0 misses being stable by 0.07 eV where it comes nearest. In that state, with one unpaired electron and 36% of the atoms' spin on four Ga, it has 4 Ga at 2.12 to 2.20 Å, where As had 4 Ga at 2.49 Å. With so little relaxation the barrier can't be told from noise either. In our tests in GaN, this method's emission peaks were 0.15 to 0.9 eV too low.", "With the Fermi level at the valence-band top, the formation energy is 5.46 eV at a charge of −3. By these runs that charge is never stable, and in a larger cell the defect may not keep it.", "At a charge of −2, where it isn't stable, the last carriers may be the band's own, which only so small a cell holds near the defect. Only the nearest neighbours are listed, so longer bonds may be left out.", "The remaining notes are on the crystal's structure and ground state.", "In r²SCAN+rVV10, a gap as narrow as this crystal's is often half the real one, or less."]}, "run_times": {"this_property": ["Our DFT code, r²SCAN single point, 2 runs (4 atoms): 5 s (96 k-points) and 7 s (392 k-points) on 4 vCPUs (AMD EPYC).", "Our DFT code, r²SCAN single point with band energies, 4 runs (4 atoms): from 7 s (216 k-points, bands at 13 k-points) to 9 s (216 k-points, bands at 138 k-points) on 4 vCPUs (AMD EPYC), summing to 30 s.", "Our DFT code, HSE06 single point with band energies (4 atoms, 245 k-points, bands at 3 k-points): 44 s on 16 vCPUs (AMD EPYC).", "Our DFT code, r²SCAN DFPT Γ-point phonons, permittivity and Born charges with their ground state (4 atoms, 392 k-points, 4,400-point k-mesh for the density and further k-points of its own for the field's response): 47 s on 16 vCPUs (AMD EPYC).", "pydefect, finite-size charge corrections, 20 runs: 2 to 3 s each on 4 vCPUs (AMD EPYC), summing to 43 s.", "Its runs, timed or not, include those on the perfect crystal, and any on an element, but not those behind its hull of competing phases."]}}